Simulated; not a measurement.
{"formula": "Li6AsP", "space_group": "P-6m2", "property": "refractive index and optical absorption", "method": {"name": "r²SCAN by independent particles, moved to HSE06's gap, without excitons, local fields, phonons or spin–orbit coupling", "program": "dft", "known_error": "In our tests on 54 crystals with direct gaps over 1.2 eV, it missed the refractive index measured below the gap by 3% on average, while Abbe numbers were about a quarter too high, and absorption near the edge was often only half the measured."}, "notes": ["The onsets share the error of HSE06's gap. In our tests on 150 semiconductors to which it gave 1 to 4 eV, HSE06 missed the measured gap by 0.3 eV on average, and was up to about 1 eV too narrow in ionic ones.", "Coordinates of k are in the reciprocal axes of the conventional cell."], "caution": "Some of these results are doubtful; see the notes after them.", "values": {"refractive_index_at_long_wavelengths": 2.53, "electronic_permittivity": 6.41, "refractive_index_at_589_nm": 2.81, "refractive_index_at_589_nm_by_polarisation": {"across c": 2.77, "along c": 2.87}, "birefringence_at_long_wavelengths": 0.045, "birefringence_at_589_nm": 0.094, "abbe_number": null, "onset_of_direct_absorption_at_1_per_μm_eV": 2.76, "onset_above_band_gap_eV": 1.57, "onset_of_direct_absorption_at_10_per_μm_eV": 2.93, "direct_absorption_at_589_nm_per_μm": 0, "efficiency_of_an_ideal_solar_cell_0.5_μm_thick_by_direct_absorption_percent": 2.6}, "structure": {"cell": {"a": 4.291, "c": 7.664}, "sites": [["Li", "1a", 0, 0, 0], ["Li", "1b", 0, 0, 0.5], ["Li", "2h", "1/3", "2/3", 0.3376], ["Li", "2i", "2/3", "1/3", 0.1687], ["As", "1c", "1/3", "2/3", 0], ["P", "1f", "2/3", "1/3", 0.5]], "relaxed_in": "r²SCAN", "starting_structure": "a calculated one from the Open Quantum Materials Database"}, "ground_state": {"method": "r²SCAN", "program": "dft", "energy_above_hull_meV_per_atom": 3, "magnetic_order": "none"}, "notes_on_the_results": {"notes": ["Every transition is moved up by 0.24 eV, which makes the least direct gap 2.76 eV, as in HSE06. The band gap in HSE06 is 1.20 eV, and without phonons nothing is absorbed between the two.", "The transition across r²SCAN's least direct gap, at a point near k = (0.3, 0.3, 0), is allowed: its Kane energy 2|p|²/m is 1.74 eV, as a mean over polarisations (2.6 across c and 0.00 along c). Another strong transition lies only 0.13 eV higher, and isn't counted.", "The polarisations' onsets lie close together: their spread, from where one reaches 1 per μm to where all do, is 0.05 eV.", "Up to 10 eV, the mean ε₂, smoothed by 0.1 eV, has peaks of 12 at 4.6 eV and 10 at 6.0 eV.", "The mean index rises by 0.2953 from 656 to 486 nm, for an Abbe number of 6.1, which doesn't count, since with phonons the crystal would absorb some of that light across its indirect gap.", "Sunlight (AM1.5G) offers 40.2 mA/cm² above the band gap of 1.20 eV, of which a film 500 nm thick on a mirror, with no reflection at its front, absorbs 3.4 by direct transitions. With only the radiative loss of a perfect absorber with that gap, a film's efficiency would be 2.6%. With so indirect a gap a real film also absorbs with a phonon's help, as silicon does, and could be far more efficient.", "Spin–orbit coupling, which is left out, narrows the band gap by 0.07 eV, and may move the onsets by as much.", "The remaining notes are on the crystal's structure and ground state.", "At its size, the gap in r²SCAN is typically 20 to 40% too narrow, by our tests, and can be under half the real one."]}, "run_times": {"this_property": ["HSE06 single point with band energies (8 atoms, 196 k-points, bands at 2 k-points): 15 s on 16 vCPUs (Intel Xeon).", "r²SCAN single point with independent-particle optics (8 atoms, 196 k-points, 46 bands, k·p interpolation between the k-points): 30 s on 4 vCPUs (Intel Xeon).", "r²SCAN single point with independent-particle optics (8 atoms, 196 k-points, 1 k-point for the optics, 14 empty bands): 10 s on 4 vCPUs (Intel Xeon).", "Together these used 6.7 vCPU-minutes."]}}